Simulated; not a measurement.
{"formula": "TlAs4O6Br", "space_group": "P6/mmm", "property": "Bader charges", "method": {"name": "r²SCAN+rVV10, with Bader's analysis of the density", "program": "our DFT code", "known_error": "In our tests on over 100 crystals, our DFT code's and VASP's mean charges of an element differed by 0.01 e in the median, and by about 0.3 e at most, in perchlorates, where our DFT code's match a calculation with all the electrons."}, "notes": ["A Bader charge is not an oxidation state: in a salt it's usually smaller, and in an alloy it also counts how the atoms share the space.", "Our own script averages the atoms' charges, and gives any maximum of the density on a bond between two like atoms of a non-metal or metalloid to those atoms.", "The values leave out spin–orbit coupling.", "The remaining notes are on the crystal's structure and ground state.", "The gap in r²SCAN+rVV10 is typically 20 to 30% too narrow, by our tests."], "values": {"mean_charges_e": {"Tl": 0.86, "As": 1.76, "O": -1.2, "Br": -0.7}, "mean_basin_volumes_Å3": {"Tl": 28.9, "As": 15.6, "O": 14.6, "Br": 35.6}}, "structure": {"cell": {"a": 5.266, "c": 8.946}, "sites": [["Tl", "1a", 0, 0, 0], ["As", "4h", "1/3", "2/3", 0.2944], ["O", "6i", 0.5, 0, 0.1857], ["Br", "1b", 0, 0, 0.5]], "relaxed_in": "r²SCAN+rVV10", "starting_structure": "a calculated one, made by putting other elements into a structure from the Materials Project or the Crystallography Open Database and relaxing it with the learned potential PET-OMat"}, "ground_state": {"method": "r²SCAN+rVV10", "program": "our DFT code", "energy_above_hull_meV_per_atom": 0, "magnetic_order": "none"}, "run_times": {"this_property": ["Our DFT code, r²SCAN+rVV10 single point with Bader charges (12 atoms, 245 k-points): 20 s on 4 vCPUs (Intel Xeon)."]}}